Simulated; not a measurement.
{"material": "amorphous Zn₃₇Al₃₆Si₂₇ oxide", "family": "silicate glasses and oxynitrides", "design": {"base": "Al", "second": "Si", "second_percent": 27, "third": "Zn", "third_percent": 37, "fourth": null, "fourth_percent": 0, "nitrogen": 0}, "nominal_atomic_percent": {"Al": 14.69, "O": 59.18, "Si": 11.02, "Zn": 15.1}, "method": "One cell of this glass, which learned potentials quenched from the melt and DFT then relaxed. One cell's values scatter about the glass's. Springs kept the hot anions from pairing. So fast a quench leaves more disorder than a real glass has, and the composition may really crystallise or unmix. VASP then calculated the cells in r²SCAN+rVV10 at one k-point, without spin. A cell counts as relaxed if no force is over 0.15 eV/Å. A learned potential proposes how the ions follow a strain or a field, and directions in which it slides are pinned. That can leave one cell's modulus a fifth too high. The moduli are Voigt's averages, an upper bound. Neighbours are counted within 1.32 times the cation's usual distance to its three nearest anions, and their means are over the cations. The mean bond length averages each kind of bond's median. The formation energy is from the elements' crystals and molecules, whose runs had their own cutoff and k-meshes, with no correction. The electrons' responses are plain r²SCAN's. The spectrum is of independent electrons on a finer mesh, with the empty bands raised by HSE06's shift. Tauc's line is fitted where α is 30,000 to 200,000 per cm, and no gap is given where it ends well below the cells' lowest transitions. The index is at 633 nm, from ε∞ in a finite field, with that spectrum's dispersion.", "check_against_measurements": {"summary": "Against measurements on dense films and bulk glasses of oxides and oxynitrides, this method's mean error, and its root-mean-square error in a change, were: density 1% low and 5% (45 cases); Young's modulus 18% low and 21% (29 cases); index 1% high and 3% (34 cases); dielectric constant κ 3% low and 37% (76 cases); Tauc gap 13% low and 23% (31 cases, and 1 with no value). Over amorphous materials of all sorts, they were 1% high and 2% for 50 bond lengths, and 1% high and 13% for 53 coordination numbers. No formation energy or thermal conductivity was compared.", "properties": {"density": {"bar": "met", "least_change_taken_as_resolved": "12%"}, "Young's modulus": {"bar": "missed, with an error in a change of 21% (23% among films), against a bar of 11% and 64% for predicting no change", "least_change_taken_as_resolved": "26%"}, "refractive index": {"bar": "missed, with an error in a change of 4.1% among films, against a bar of 3.5% and 19% for predicting no change", "least_change_taken_as_resolved": "7%"}, "dielectric constant κ": {"bar": "missed, with an error in a change of 37% (45% among films), against a bar of 15% and 90% for predicting no change", "least_change_taken_as_resolved": "45%"}, "Tauc gap": {"bar": "missed, with an error in a change of 23%, against a bar of 9% and 39% for predicting no change", "least_change_taken_as_resolved": "26%"}, "mean bond length": {"bar": "missed, with an error in a change of 2.7% among films, against a bar of 2% and 22% for predicting no change", "least_change_taken_as_resolved": "4%"}, "mean coordination number": {"bar": "missed, with an error in a change of 13% (15% among films), against a bar of 10% and 69% for predicting no change", "least_change_taken_as_resolved": "17%"}}}, "atoms_in_the_cell": {"Al": 16, "O": 61, "Si": 11, "Zn": 15}, "density_g_per_cm3": 3.388, "youngs_modulus_gpa": 81.185, "mean_coordination": 4.143, "mean_bond_length_angstrom": 1.823, "formation_energy_ev_per_atom": -2.641, "bulk_modulus_gpa": 64.609, "shear_modulus_gpa": 31.453, "failures": [], "structure_from_the_learned_potential": {"cubic_cell_side_angstrom": 11.048, "positions_angstrom": {"Al": [[7.311, 1.506, 9.377], [7.845, 0.531, 1.225], [6.897, 6.801, 10.831], [3.568, 8.067, 9.576], [1.202, 3.817, 7.296], [8.401, 5.959, 7.007], [6.988, 5.666, 2.604], [10.485, 0.787, 1.335], [0.863, 7.087, 8.455], [3.835, 9.079, 3.776], [6.545, 9.266, 5.552], [6.283, 1.054, 6.565], [11.026, 2.778, 4.474], [3.262, 3.829, 1.397], [5.469, 3.977, 10.341], [5.559, 2.946, 2.666]], "O": [[0.971, 6.091, 4.057], [4.42, 7.169, 8.176], [2.247, 6.95, 9.504], [0.527, 5.837, 1.443], [8.789, 9.198, 9.126], [8.923, 6.584, 8.495], [6.707, 6.613, 6.935], [2.421, 10.391, 3.436], [7.031, 2.458, 5.962], [0.363, 2.834, 8.428], [4.051, 4.361, 9.284], [0.943, 1.341, 4.364], [9.537, 1.821, 6.831], [2.919, 1.899, 1.355], [11.0, 0.266, 8.536], [6.497, 7.962, 9.466], [7.327, 6.604, 4.062], [6.071, 6.77, 1.458], [9.402, 6.621, 5.638], [0.637, 1.248, 0.225], [5.991, 2.61, 9.386], [2.484, 4.428, 2.868], [2.311, 10.368, 6.748], [3.759, 7.575, 2.722], [4.617, 1.104, 7.031], [10.895, 10.776, 2.706], [9.071, 1.785, 1.638], [2.712, 8.368, 5.06], [2.014, 3.651, 0.053], [6.104, 4.415, 3.334], [6.573, 5.263, 10.264], [0.439, 9.752, 5.035], [6.514, 1.439, 2.536], [0.922, 8.053, 7.006], [2.943, 3.53, 6.992], [9.416, 10.541, 0.676], [4.28, 2.414, 3.771], [8.659, 4.309, 6.728], [8.614, 7.306, 11.038], [7.559, 10.335, 2.561], [0.526, 3.83, 5.702], [9.479, 7.723, 3.072], [5.956, 9.128, 7.238], [0.889, 5.525, 7.64], [4.076, 5.499, 5.515], [4.31, 8.004, 0.094], [2.702, 1.469, 9.627], [5.009, 3.417, 1.009], [10.877, 7.784, 9.683], [8.152, 8.838, 5.15], [7.072, 0.409, 8.0], [8.449, 5.115, 1.879], [9.232, 2.793, 4.51], [7.049, 0.358, 10.726], [3.673, 5.599, 0.884], [9.068, 1.753, 9.421], [11.045, 3.734, 2.972], [6.464, 11.0, 5.033], [3.332, 9.699, 9.103], [4.857, 10.458, 3.043], [5.293, 8.439, 4.704]], "Si": [[4.367, 6.989, 1.324], [0.968, 5.055, 2.768], [1.597, 9.114, 6.021], [8.661, 7.484, 4.458], [10.258, 1.732, 8.297], [2.039, 1.999, 11.01], [6.319, 0.016, 3.354], [9.29, 7.715, 9.557], [8.574, 2.881, 6.017], [0.922, 10.838, 3.94], [5.947, 7.634, 7.959]], "Zn": [[0.146, 5.829, 5.774], [9.893, 10.557, 9.858], [4.129, 10.373, 7.492], [1.855, 10.969, 8.666], [3.655, 3.531, 5.149], [2.538, 5.276, 10.261], [3.391, 0.923, 2.924], [3.854, 5.296, 7.547], [2.83, 6.5, 4.351], [7.027, 9.945, 9.285], [9.802, 6.423, 1.403], [9.076, 3.472, 2.553], [5.642, 6.489, 5.065], [4.038, 2.406, 8.428], [9.397, 9.468, 2.407]]}}, "structure_relaxed_by_dft": {"cubic_cell_side_angstrom": 10.975, "positions_angstrom": {"Al": [[7.235, 1.534, 9.281], [7.795, 0.492, 1.16], [6.878, 6.723, 10.796], [3.509, 8.067, 9.555], [1.204, 3.778, 7.271], [8.384, 5.89, 7.006], [6.946, 5.628, 2.613], [10.416, 0.746, 1.256], [0.806, 7.082, 8.443], [3.811, 9.01, 3.8], [6.538, 9.219, 5.572], [6.218, 1.076, 6.468], [10.958, 2.79, 4.449], [3.244, 3.811, 1.384], [5.414, 3.973, 10.253], [5.534, 2.912, 2.643]], "O": [[0.955, 6.086, 4.022], [4.341, 7.145, 8.151], [2.154, 6.997, 9.538], [0.575, 5.825, 1.4], [8.635, 9.102, 8.955], [9.111, 6.475, 8.442], [6.7, 6.555, 6.976], [2.409, 10.302, 3.451], [6.947, 2.485, 5.864], [0.35, 2.784, 8.369], [3.993, 4.412, 9.243], [0.912, 1.333, 4.354], [9.461, 1.765, 6.752], [2.902, 1.891, 1.328], [10.88, 0.238, 8.471], [6.433, 7.869, 9.47], [7.284, 6.571, 4.06], [6.037, 6.724, 1.461], [9.353, 6.536, 5.623], [0.649, 1.196, 0.16], [5.889, 2.612, 9.263], [2.497, 4.412, 2.877], [2.232, 10.29, 6.704], [3.751, 7.507, 2.755], [4.544, 1.08, 6.89], [10.846, 10.697, 2.639], [9.012, 1.742, 1.584], [2.682, 8.287, 5.064], [1.974, 3.641, 0.054], [6.052, 4.382, 3.334], [6.6, 5.186, 10.196], [0.381, 9.659, 4.975], [6.485, 1.41, 2.491], [0.829, 7.949, 6.929], [2.931, 3.466, 6.945], [9.359, 10.416, 0.605], [4.26, 2.359, 3.733], [8.599, 4.237, 6.759], [8.586, 7.256, 10.959], [7.519, 10.222, 2.504], [0.529, 3.85, 5.675], [9.445, 7.655, 3.066], [5.922, 9.069, 7.251], [0.98, 5.489, 7.68], [4.054, 5.441, 5.5], [4.246, 8.014, 0.144], [2.709, 1.489, 9.525], [4.986, 3.396, 0.989], [10.796, 8.004, 9.627], [8.14, 8.782, 5.166], [7.013, 0.449, 7.898], [8.398, 5.088, 1.869], [9.167, 2.813, 4.464], [6.954, 0.369, 10.616], [3.649, 5.573, 0.884], [8.951, 1.869, 9.342], [0.011, 3.719, 2.928], [6.454, 10.927, 4.984], [3.301, 9.686, 9.043], [4.833, 10.349, 3.016], [5.265, 8.397, 4.748]], "Si": [[4.336, 6.96, 1.334], [0.978, 5.041, 2.745], [1.531, 9.032, 5.972], [8.631, 7.431, 4.458], [10.139, 1.711, 8.253], [2.028, 1.993, 10.906], [6.295, 10.963, 3.311], [9.217, 7.686, 9.477], [8.505, 2.853, 5.97], [0.899, 10.763, 3.91], [5.886, 7.57, 7.964]], "Zn": [[0.213, 5.861, 5.788], [10.01, 10.191, 9.766], [4.085, 10.281, 7.395], [1.825, 10.961, 8.572], [3.65, 3.458, 5.125], [2.454, 5.284, 10.205], [3.381, 0.877, 2.859], [3.775, 5.278, 7.497], [2.832, 6.424, 4.311], [6.927, 9.913, 9.201], [9.765, 6.378, 1.407], [9.017, 3.423, 2.499], [5.614, 6.436, 5.076], [4.036, 2.39, 8.336], [9.352, 9.393, 2.382]]}}, "run_times": ["melt and quench on the learned potential PET-MAD-S 1.6 (with VASP's single points, to correct its pressure), 4 runs (98 atoms): 1,935 to 3,551 s each on 16 vCPUs (AMD EPYC, Intel Xeon).", "r²SCAN+rVV10 relaxation in VASP, 6 runs (98 to 103 atoms): 516 to 2,294 s each on 16 vCPUs (AMD EPYC, Intel Xeon).", "r²SCAN response to a field in VASP, 4 runs (98 to 103 atoms): 818 to 1,632 s each on 16 vCPUs (AMD EPYC, Intel Xeon).", "r²SCAN+rVV10 force constants in VASP, 4 runs (98 to 103 atoms): 953 to 1,643 s each on 16 vCPUs (AMD EPYC, Intel Xeon).", "r²SCAN+rVV10 elastic constants in VASP, 6 runs (98 to 103 atoms): 1,552 to 3,150 s each on 16 vCPUs (AMD EPYC, Intel Xeon).", "HSE06 levels in VASP, 4 runs (98 to 103 atoms): 154 to 242 s each on 16 vCPUs (AMD EPYC, Intel Xeon).", "r²SCAN optical spectrum in VASP, 4 runs (98 to 103 atoms): 708 to 1,577 s each on 16 vCPUs (AMD EPYC, Intel Xeon).", "melt and quench on the learned potential PET-MAD-S 1.6 (with VASP's single points, to correct its pressure), 2 runs (103 atoms): 8,994 to 9,044 s each on 4 vCPUs (AMD EPYC)."]}